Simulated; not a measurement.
{"formula": "Y2MnAgC", "space_group": "P4/mmm", "property": "altermagnetism and spin splitting", "method": {"name": "r²SCAN", "program": "dft", "known_error": "Its classing of a given order agreed with a second analysis for all 137 antiferromagnets in our tests, so it is as sure as the calculated order and structure."}, "notes": ["In the calculated order, spins are opposed in all of the Mn–Mn pairs at 3.93 Å and in none at 4.97 Å. The real crystal's pattern can be another.", "The remaining notes are on the crystal's structure and ground state.", "r²SCAN can give a metal moments that are too large, or that the real one lacks, and can choose the wrong order."], "structure": {"cell": {"a": 4.971, "c": 3.927}, "sites": [["Y", "2e", 0, 0.5, 0.5], ["Mn", "1a", 0, 0, 0], ["Ag", "1c", 0.5, 0.5, 0], ["C", "1b", 0, 0, 0.5]], "relaxed_in": "r²SCAN", "starting_structure": "a calculated one from the Alexandria database"}, "values": {"is_altermagnet": false, "largest_spin_moment_within_a_sphere_μB": 3.0}, "ground_state": {"method": "r²SCAN", "program": "dft", "energy_above_hull_meV_per_atom": 0, "magnetic_order": "antiferromagnetic"}, "notes_on_the_results": {"notes": ["It isn't an altermagnet, since a translation takes one spin's atoms to the other's, which makes the two spins' bands the same at every k-point. None of the orders that were searched is one."]}}